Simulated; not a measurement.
{"formula": "LaMgIrZn2", "space_group": "Imm2", "property": "Mössbauer parameters", "of": {"nucleus": "193Ir"}, "method": {"name": "r²SCAN", "program": "dft", "known_error": "These runs use's own PAW data, which differ from the ground state's."}, "notes": ["Spin–orbit coupling is left out, which can move the gradients at and beside Ir. In our tests it moved some heavy elements' by next to nothing, and Bi's in Bi₂Se₃ by over half."], "structure": {"cell": {"a": 4.01, "b": 4.1, "c": 12.258}, "sites": [["La", "2a", 0, 0, 0], ["Mg", "2b", 0, 0.5, 0.2274], ["Ir", "2a", 0, 0, 0.5782], ["Zn", "2a", 0, 0, 0.3719], ["Zn", "2b", 0, 0.5, 0.7255]], "relaxed_in": "r²SCAN", "starting_structure": "a calculated one from the Alexandria database"}, "values": {"sites": {"Ir": {"isomer_shift_mm_per_s": 1.81, "quadrupole_splitting_mm_per_s": -4.52, "Vzz_1e21_V_per_m2": -29.1, "asymmetry": 0.21, "Vzz_axis": "along c (towards a neighbouring Zn)"}}}, "ground_state": {"method": "r²SCAN", "program": "dft", "energy_above_hull_meV_per_atom": 54, "magnetic_order": "none"}, "notes_on_the_results": {"notes": ["The parameters are for atoms at rest. Velocities are for the γ ray of 73 keV. The splitting has the sign of eQVzz, for the ground level's tabulated quadrupole moment Q of +751 mb (Stone, IAEA, INDC(NDS)-0833, 2021).", "By Löwdin's projections in the DFT code, Ir's d orbitals hold 8.43 electrons, and dxy + dx²−y² − (dxz + dyz)/2 − dz² is 0.00, with z along the axis of Vzz. These counts move charge from anions to cations, so they compare only between sites with like neighbours, and to about 0.03 electron. A positive imbalance makes Vzz more positive, but uneven p orbitals, which aren't counted, often outweigh it.", "The isomer shift is against Ir metal, from the density at the nucleus by a straight line that is fitted to the measured shifts of 7 sites. So few sites make the known error itself unsure, and five of them are complex ions, which we calculated in salts of our own choice."]}, "run_times": {"this_property": ["r²SCAN single point with electric field gradients (5 atoms, 3,840 k-points): 80 s on 4 vCPUs (Intel Xeon).", "r²SCAN single point with electric field gradients on a coarser k-mesh as a check (5 atoms, 1,920 k-points): 68 s on 4 vCPUs (Intel Xeon).", "r²SCAN single point (5 atoms, 864 k-points): 24 s on 4 vCPUs (AMD EPYC).", "Together these used 11 vCPU-minutes."]}}